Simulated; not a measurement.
{"formula": "La4GeSi", "space_group": "Pmmn", "property": "orbital make-up of the electronic states", "method": {"name": "r²SCAN, with Löwdin's projections of the states", "program": "our DFT code", "known_error": "In our tests on 61 crystals, our DFT code and VASP agreed within 0.05 eV on a centre and 1 point on a share nine times in ten, but another choice of orbitals often changes a share by 10 to 60% of itself, and typically moves a centre by 0.1 eV, or by 0.3 for an early metal's d and 0.7 for a metal's p."}, "notes": ["Our DFT code projects the states on free atoms' orbitals, made orthogonal by Löwdin's method, and our own script averages over energy, so counts and shares are approximate.", "A shell's centre is the mean energy of the middle 80% of its filled states, over all its element's atoms, and its marks are the means around their 10% and 90% points. Its count includes its share of the bonds, so a formally empty shell has one too.", "Energies are from the Fermi level, and states are counted down to −12 eV, or −17 for La 5d, Ge 4s, Ge 4p and Si 3p. A shell may have gaps between its marks, so its centre is a mean and needn't be a level. Weight in a distant band can pull a mark far out, and the centre too.", "Densities of states are of both spins, and are converged to about 5%, except beside narrow peaks and in dips. Those at the Fermi level are averaged over about 0.1 eV, so beside a steep edge they take in its tail.", "The rest of the states lies in shells that aren't named, such as most elements' outer s, or in no orbital, as between the atoms. Most metals' empty p shells aren't projected on, so their neighbours' counts and shares take in part of that weight.", "The d shell of La is wide enough to take in part of the neighbours' states, so its weight in the filled states and at the Fermi level can be too high.", "The f shell of La is empty in the free atom, so its count is mixed in from other states, and its weight in the filled states and at the Fermi level depends much on the projection."], "caution": "The crystal's structure or ground state is in some doubt; see the notes after the results.", "values": {"filled_shells": {"La 5d": {"electrons_per_atom": 2.2, "centre_eV": -1.59, "lower_mark_eV": -5.2, "upper_mark_eV": -0.3}, "La 4f": {"electrons_per_atom": 0.2, "centre_eV": -1.17, "lower_mark_eV": -3.2, "upper_mark_eV": -0.2}, "Ge 4s": {"electrons_per_atom": 1.4, "centre_eV": -7.96, "lower_mark_eV": -8.2, "upper_mark_eV": -7.3}, "Ge 4p": {"electrons_per_atom": 2.9, "centre_eV": -1.89, "lower_mark_eV": -2.8, "upper_mark_eV": -1.0}, "Si 3p": {"electrons_per_atom": 2.8, "centre_eV": -1.96, "lower_mark_eV": -2.8, "upper_mark_eV": -1.1}}, "states_at_the_fermi_level_per_eV_per_atom": 0.74, "mean_states_per_eV_per_atom_in_ranges_from_the_fermi_level": {"−1.5 to 0 eV": 0.72, "−0.3 to 0 eV": 0.74, "0 to 0.3 eV": 0.89, "0 to 1.5 eV": 1.09}, "shares_at_the_fermi_level_percent": {"La 5d": 74, "La 4f": 10, "Ge 4p": 5, "Si 3p": 4, "the rest": 7}, "states_at_the_fermi_level_per_eV_per_atom_of_its_element": {"La 5d": 0.83, "La 4f": 0.11, "Ge 4s": 0.017, "Ge 4p": 0.24, "Si 3p": 0.18}}, "structure": {"origin_choice": 2, "cell": {"a": 5.377, "b": 6.799, "c": 9.332}, "sites": [["La", "2a", 0.25, 0.25, 0.1021], ["La", "2b", 0.25, 0.75, 0.4271], ["La", "4e", 0.25, 0.0224, 0.7732], ["Ge", "2a", 0.25, 0.25, 0.4268], ["Si", "2b", 0.25, 0.75, 0.0896]], "relaxed_in": "r²SCAN", "starting_structure": "a calculated one from the Alexandria database"}, "ground_state": {"method": "r²SCAN", "program": "our DFT code", "energy_above_hull_meV_per_atom": 96, "magnetic_order": "antiferromagnetic"}, "notes_on_the_results": {"notes": ["Within 1.5 eV of the Fermi level the density of states, per eV and atom and averaged over about 0.1 eV, is highest (2.08) at the upper end of that range. Within 1.5 eV of the Fermi level it is lowest (0.28) at −1.00 eV.", "The remaining notes are on the crystal's structure and ground state.", "DFT often gives a metal weak moments that the real one lacks, so this one's may not be real."]}, "run_times": {"this_property": ["Our DFT code, r²SCAN single point with density of states (24 atoms, 126 k-points, 480-point k-mesh for the density of states, spin-polarised): 5.5 min on 16 vCPUs (Intel Xeon)."]}}